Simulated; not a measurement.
{"formula": "Sr9Cu2Zn4O14", "space_group": "C2/m", "property": "phonon spectrum", "method": {"name": "harmonic phonons by finite displacements in r²SCAN", "program": "The DFT code for the forces and phonopy 4.13 for the interpolation, with our own scripts for the force constants and sums", "known_error": "In our tests of r²SCAN on insulators without moments, the highest optical frequency at Γ, without any longitudinal shift, was typically 1.3% from the measured one (91 crystals) and the entropy at 298 K 1.2% (62), with nine in ten within about 6 and 4%, but one soft polar mode was 30% too low."}, "notes": ["The force constants are from frozen waves at 6 distinct wavevectors, on a superlattice that is at least 7 Å across. One 10.5 Å across wasn't run, since it might have passed our limits on one calculation's memory, time or number of runs.", "The LO–TO splitting is from Born charges and ε∞ found by perturbation theory with r²SCAN.", "The optical frequencies at Γ are without the shift of the longitudinal modes.", "On a superlattice under 10 Å across the displacements may be off by 5% or more, since it has few of the long waves on which they rest.", "The sums over the modes are given whether or not the crystal survives to each temperature, and leave out anharmonicity and thermal expansion.", "An instability between the calculated wavevectors could be missed, as could a weak one to a uniform strain.", "The Debye temperature is that of a Debye spectrum with the same mean frequency, and can lie far from the usual one, which rests on the sound waves.", "The dispersion's lines are in the reciprocal axes of the conventional cell, and run from Γ up to the wave that doubles the primitive cell. A point with * is interpolated, which is least sure for the lowest branches, and can make a real mode imaginary. At ζ = 0 the longitudinal modes have their shift for that direction. On a superlattice under 10 Å across, a low mode with * can be off by half or more, as one was in our test of HfVGe.", "Wavevectors q are in the reciprocal axes of the conventional cell.", "The remaining notes are on the crystal's structure and ground state.", "r²SCAN binds monovalent Cu in oxides too weakly against divalent Cu and the metal, by about 0.1 eV for each Cu atom in our test against measurement. So it makes Cu₂O unstable against CuO and Cu, though the real one is stable.", "r²SCAN puts Cu's and Ag's filled d levels too high, so such a compound's gap is typically 0.8 to 1.5 eV too narrow, and can close."], "values": {"has_imaginary_modes": false, "highest_frequency_cm-1": 677, "optical_frequencies_at_gamma_cm-1": [67, 69, 69, 72, 80, 82, 85, 86, 91, 92, 96, 97, 103, 103, 106, 114, 120, 123, 129, 130, 130, 131, 135, 137, 141, 146, 148, 149, 150, 151, 156, 159, 165, 173, 178, 182, 184, 196, 205, 210, 223, 229, 229, 232, 234, 237, 249, 250, 251, 253, 260, 265, 268, 269, 276, 277, 279, 291, 296, 301, 311, 328, 333, 344, 352, 388, 391, 411, 413, 426, 448, 449, 453, 464, 500, 511, 538, 540, 587, 588, 622, 627, 653, 659], "highest_longitudinal_frequency_at_gamma_cm-1": 676, "frequencies_at_zone_boundary_cm-1": {"q = (1, 0, 0)": [34, 38, 45, 46, 75, 75, 81, 81, 82, 85, 87, 87, 93, 94, 100, 101, 103, 103, 104, 116, 122, 122, 129, 130, 130, 133, 137, 139, 140, 149, 151, 152, 156, 159, 170, 173, 176, 176, 187, 189, 198, 199, 212, 223, 225, 232, 233, 234, 240, 244, 250, 251, 253, 262, 268, 272, 272, 275, 278, 279, 290, 295, 296, 323, 332, 338, 349, 380, 380, 407, 422, 436, 440, 448, 449, 454, 460, 500, 525, 538, 540, 590, 603, 624, 626, 662, 677], "q = (0, 0, 1/2)": [40, 42, 43, 44, 58, 69, 72, 80, 81, 85, 88, 93, 94, 99, 103, 104, 106, 107, 108, 113, 122, 123, 127, 129, 136, 138, 139, 140, 146, 147, 149, 151, 151, 160, 160, 166, 167, 176, 184, 190, 199, 202, 213, 220, 226, 230, 231, 237, 239, 250, 250, 259, 259, 261, 268, 274, 275, 275, 279, 292, 295, 297, 309, 317, 326, 341, 359, 385, 393, 400, 411, 426, 430, 448, 449, 453, 470, 501, 509, 538, 540, 584, 589, 625, 645, 655, 659], "q = (1, 0, 1/2)": [44, 47, 59, 60, 60, 62, 63, 64, 80, 90, 100, 101, 101, 103, 103, 104, 105, 107, 108, 116, 123, 123, 125, 126, 130, 132, 133, 136, 139, 146, 146, 150, 150, 153, 167, 173, 175, 181, 182, 184, 201, 210, 211, 216, 226, 232, 234, 236, 244, 250, 251, 253, 255, 259, 270, 274, 276, 278, 284, 291, 295, 295, 297, 311, 315, 337, 364, 371, 384, 404, 431, 432, 438, 448, 449, 458, 460, 504, 519, 538, 540, 587, 589, 624, 632, 662, 672], "q = (1/2, 1/2, 1/2)": [74, 89, 91, 95, 96, 99, 100, 107, 109, 113, 114, 115, 117, 119, 121, 122, 123, 127, 131, 133, 135, 136, 138, 140, 140, 142, 147, 153, 155, 158, 158, 163, 168, 180, 185, 196, 198, 202, 205, 208, 210, 211, 214, 228, 233, 237, 241, 244, 254, 264, 264, 269, 271, 280, 280, 284, 292, 295, 299, 303, 305, 314, 315, 336, 339, 347, 352, 363, 366, 388, 390, 401, 419, 423, 443, 450, 450, 492, 493, 560, 562, 568, 571, 616, 618, 641, 645], "q = (1/2, 1/2, 0)": [79, 89, 90, 95, 97, 100, 101, 103, 103, 105, 113, 114, 116, 117, 121, 125, 126, 130, 132, 133, 136, 138, 140, 140, 144, 146, 148, 150, 152, 157, 157, 159, 170, 182, 190, 194, 197, 198, 200, 209, 212, 212, 216, 228, 232, 241, 241, 246, 249, 264, 265, 267, 272, 280, 281, 287, 292, 297, 298, 302, 305, 312, 321, 332, 340, 340, 355, 359, 368, 385, 399, 404, 410, 424, 442, 451, 452, 492, 492, 556, 565, 569, 573, 616, 617, 641, 644]}, "dispersion_cm-1": {"(ζ, 0, 0)": {"ζ = 0": [0, 0, 0, 67, 69, 69, 72, 82, 84, 85, 86, 91, 92, 96, 97, 103, 103, 106, 115, 120, 123, 129, 130, 130, 131, 135, 137, 141, 146, 148, 149, 150, 151, 159, 159, 165, 173, 181, 182, 194, 196, 207, 210, 226, 229, 229, 232, 234, 237, 249, 251, 251, 253, 260, 265, 269, 271, 276, 277, 279, 291, 297, 301, 328, 328, 344, 347, 379, 388, 405, 413, 426, 445, 448, 449, 453, 465, 500, 526, 538, 540, 588, 604, 627, 627, 659, 676], "ζ = 1/2*": [20, 21, 43, 58, 59, 72, 78, 82, 82, 86, 86, 90, 93, 99, 99, 101, 103, 104, 115, 119, 124, 125, 128, 129, 130, 134, 137, 137, 141, 149, 149, 151, 153, 160, 166, 171, 174, 175, 185, 192, 197, 203, 211, 225, 226, 230, 233, 235, 238, 246, 250, 251, 253, 261, 267, 269, 275, 275, 276, 279, 291, 297, 298, 325, 331, 339, 350, 379, 384, 407, 418, 430, 443, 448, 449, 453, 463, 500, 526, 538, 540, 589, 603, 625, 627, 661, 676], "ζ = 1": [34, 38, 45, 46, 75, 75, 81, 81, 82, 85, 87, 87, 93, 94, 100, 101, 103, 103, 104, 116, 122, 122, 129, 130, 130, 133, 137, 139, 140, 149, 151, 152, 156, 159, 170, 173, 176, 176, 187, 189, 198, 199, 212, 223, 225, 232, 233, 234, 240, 244, 250, 251, 253, 262, 268, 272, 272, 275, 278, 279, 290, 295, 296, 323, 332, 338, 349, 380, 380, 407, 422, 436, 440, 448, 449, 454, 460, 500, 525, 538, 540, 590, 603, 624, 626, 662, 677]}, "(0, ζ, 0)": {"ζ = 0": [0, 0, 0, 67, 69, 69, 72, 80, 82, 85, 86, 91, 94, 96, 97, 103, 104, 106, 114, 120, 123, 129, 130, 130, 131, 135, 139, 141, 146, 148, 150, 151, 156, 156, 159, 165, 173, 178, 182, 184, 196, 205, 210, 223, 229, 231, 232, 234, 237, 249, 251, 251, 253, 265, 268, 269, 276, 277, 279, 287, 297, 301, 311, 328, 333, 344, 352, 366, 388, 391, 411, 413, 426, 448, 453, 464, 478, 500, 511, 540, 576, 587, 588, 622, 627, 653, 659], "ζ = 1/2*": [79, 89, 90, 95, 97, 100, 100, 102, 104, 108, 109, 114, 118, 119, 119, 122, 128, 131, 133, 134, 136, 139, 140, 140, 144, 144, 147, 151, 153, 155, 159, 159, 170, 182, 190, 195, 196, 198, 200, 210, 210, 214, 215, 228, 232, 240, 243, 245, 249, 264, 264, 268, 271, 280, 281, 287, 292, 297, 298, 303, 304, 312, 321, 332, 340, 340, 355, 359, 368, 385, 399, 404, 410, 424, 442, 451, 452, 492, 492, 556, 565, 569, 573, 616, 617, 641, 644], "ζ = 1": [34, 38, 45, 46, 75, 75, 81, 81, 82, 85, 87, 87, 93, 94, 100, 101, 103, 103, 104, 116, 122, 122, 129, 130, 130, 133, 137, 139, 140, 149, 151, 152, 156, 159, 170, 173, 176, 176, 187, 189, 198, 199, 212, 223, 225, 232, 233, 234, 240, 244, 250, 251, 253, 262, 268, 272, 272, 275, 278, 279, 290, 295, 296, 323, 332, 338, 349, 380, 380, 407, 422, 436, 440, 448, 449, 454, 460, 500, 525, 538, 540, 590, 603, 624, 626, 662, 677]}, "(0, 0, ζ)": {"ζ = 0": [0, 0, 0, 67, 69, 69, 72, 80, 82, 85, 86, 91, 92, 96, 97, 103, 103, 106, 115, 120, 123, 129, 130, 130, 135, 137, 139, 141, 146, 149, 150, 150, 151, 159, 159, 167, 173, 178, 182, 185, 196, 206, 210, 223, 229, 229, 232, 237, 239, 249, 251, 251, 253, 260, 265, 269, 275, 276, 279, 291, 297, 301, 306, 328, 328, 344, 352, 386, 388, 403, 413, 426, 429, 448, 449, 453, 470, 500, 511, 538, 540, 588, 588, 627, 642, 655, 659], "ζ = 1/4*": [21, 23, 36, 59, 61, 65, 74, 77, 83, 87, 90, 93, 94, 97, 100, 101, 105, 107, 113, 117, 121, 126, 128, 128, 136, 136, 138, 142, 147, 147, 149, 151, 152, 156, 160, 170, 172, 179, 179, 189, 195, 205, 213, 221, 227, 230, 230, 237, 239, 250, 250, 253, 258, 259, 269, 269, 275, 275, 279, 291, 297, 297, 310, 321, 328, 341, 356, 385, 392, 401, 412, 426, 429, 448, 449, 453, 470, 500, 510, 538, 540, 586, 589, 626, 643, 655, 659], "ζ = 1/2": [40, 42, 43, 44, 58, 69, 72, 80, 81, 85, 88, 93, 94, 99, 103, 104, 106, 107, 108, 113, 122, 123, 127, 129, 136, 138, 139, 140, 146, 147, 149, 151, 151, 160, 160, 166, 167, 176, 184, 190, 199, 202, 213, 220, 226, 230, 231, 237, 239, 250, 250, 259, 259, 261, 268, 274, 275, 275, 279, 292, 295, 297, 309, 317, 326, 341, 359, 385, 393, 400, 411, 426, 430, 448, 449, 453, 470, 501, 509, 538, 540, 584, 589, 625, 645, 655, 659]}}, "density_of_states": {"bin_width_cm-1": 40, "percent_of_modes": [0, 4, 15, 16, 10, 8, 10, 9, 5, 3, 4, 3, 2, 2, 3, 2, 2]}, "mean_frequency_cm-1": 258, "mean_frequency_by_element_cm-1": {"Sr": 142, "Cu": 182, "Zn": 193, "O": 362}, "debye_temperature_of_the_mean_frequency_K": 495, "widest_gap_cm-1": 12, "branch_groups": [{"branches": 79, "range_cm-1": [0, 527], "kinetic_energy_percent": {"O": 44, "Sr": 34, "Zn": 15}}, {"branches": 4, "range_cm-1": [538, 604], "kinetic_energy_percent": {"O": 94}}, {"branches": 4, "range_cm-1": [616, 677], "kinetic_energy_percent": {"O": 85, "Cu": 12}}], "zero_point_energy_meV_per_atom": 48.0, "vibrational_free_energy_meV_per_atom": {"50 K": 48, "100 K": 45, "200 K": 32, "298 K": 9, "600 K": -100, "1000 K": -301}, "vibrational_entropy_J_per_K_mol_atoms": {"50 K": 2.0, "100 K": 7.5, "200 K": 18.0, "298 K": 26.0, "600 K": 42.0, "1000 K": 54.4}, "isochoric_heat_capacity_J_per_K_mol_atoms": {"50 K": 4.7, "100 K": 11.5, "200 K": 18.5, "298 K": 21.4, "600 K": 23.9, "1000 K": 24.6}, "isochoric_specific_heat_at_298_K_J_per_g_K": 0.443, "mean_on_site_force_constant_N_per_m": {"Sr": 121, "Cu": 212, "Zn": 183, "O": 143}, "rms_displacement_along_one_axis_at_298_K_Å": {"Sr": 0.084, "Cu": 0.09, "Zn": 0.08, "O": 0.092}, "rms_displacement_along_one_axis_at_0_K_Å": {"Sr": 0.04, "Cu": 0.045, "Zn": 0.041, "O": 0.06}, "rms_displacement_by_axis_at_298_K_Å": {"Sr": {"a": 0.084, "b": 0.08, "c": 0.086}, "Cu": {"a": 0.078, "b": 0.097, "c": 0.095}, "Zn": {"a": 0.083, "b": 0.077, "c": 0.08}, "O": {"a": 0.087, "b": 0.09, "c": 0.098}}}, "structure": {"cell": {"a": 22.109, "b": 3.614, "c": 11.298, "beta": 98.62}, "sites": [["Sr", "2a", 0, 0, 0], ["Sr", "4i", 0.0096, 0, 0.3087], ["Sr", "4i", 0.1866, 0, 0.3977], ["Sr", "4i", 0.1862, 0, 0.7251], ["Sr", "4i", 0.1934, 0, 0.0703], ["Cu", "4i", 0.3933, 0, 0.1238], ["Zn", "4i", 0.3899, 0, 0.7972], ["Zn", "4i", 0.3975, 0, 0.4616], ["O", "4i", 0.0811, 0, 0.5906], ["O", "4i", 0.0936, 0, 0.1437], ["O", "4i", 0.2974, 0, 0.7689], ["O", "4i", 0.3033, 0, 0.4297], ["O", "4i", 0.3095, 0, 0.0986], ["O", "4i", 0.4114, 0, 0.6355], ["O", "4i", 0.4748, 0, 0.1497]], "relaxed_in": "r²SCAN", "starting_structure": "a measured one from the Crystallography Open Database"}, "ground_state": {"method": "r²SCAN", "program": "dft", "energy_above_hull_meV_per_atom": 2, "magnetic_order": "none"}, "notes_on_the_results": {"notes": ["The zone's boundary is listed only where a wave doubles the cell. The softest mode there has 61% of its kinetic energy on Sr, 20% on Zn and 16% on O, and moves the atoms mostly along b."]}, "run_times": {"this_property": ["r²SCAN single point, 241 runs: from 20 s (29 atoms, 80 k-points) to 89 s (58 atoms, 40 k-points) on 16 vCPUs, summing to 3.6 h.", "r²SCAN DFPT permittivity and Born charges with their ground state (29 atoms, 40 k-points, further k-points of its own for the field's response): 59 s on 16 vCPUs (AMD EPYC).", "phonopy, phonon spectrum and thermal properties from given force constants (29 atoms): 12 s on 4 vCPUs (AMD EPYC).", "phonopy, phonon density of states from given force constants (29 atoms): 5 s on 4 vCPUs (AMD EPYC).", "phonopy, phonon dispersion from given force constants (29 atoms): 2 s on 4 vCPUs (AMD EPYC).", "Together these used 57 vCPU-hours."]}}